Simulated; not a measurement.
{"series": "Si(CH3)(N(C(CH3)(NCH(CH3)2))(CH(CH3)2))* → SiN(C(CH3)(NCH(CH3)2))(CH(CH3)2)* + CH3*, on the clean faces of conductors", "what_changes": "the face", "about": "These values are gathered from the members' own records, and the series may have further members that aren't given here. A pair of members is compared in the methods that have both. The methods disagree on it if two put it in opposite orders, each by more than any stated margin, and it's otherwise too close to tell if one is within that margin. Signs are counted likewise. A percentage is null where the mean size is within the margin. Agreement between methods doesn't show that they're right.", "quantities": [{"quantity": "the reaction's energy, in eV", "methods_and_checks": ["Plane-wave PAW DFT. rev-vdW-DF2 made the structures and vibrations, from starts that learned potentials proposed, and r²SCAN+rVV10, optB88-vdW and RPBE are single points on those structures. optB88-vdW is close kin to rev-vdW-DF2, so their agreement shows little, and RPBE has no dispersion, so it binds large fragments too weakly. A star marks what is adsorbed. Each fragment is alone in its cell on a clean face, where a film that grows is crowded and rough. Energies are electronic, with no zero-point energy unless they say so. Against 9 binding energies of H, O and small molecules on Ru, Rh and Ir, derived from measurements, the mean absolute error was 0.33 eV (29% of the mean size) in rev-vdW-DF2, 0.49 (43%) in r²SCAN+rVV10, 0.33 (29%) in optB88-vdW and 0.29 (25%) in RPBE. In rev-vdW-DF2, all of them were too strong. RPBE's error is mostly that of NH₃ and two alkanes, which it binds too weakly or not at all. In rev-vdW-DF2, 7 differences between them of over 0.2 eV (0.61 on average) were 25% off, and 100% had the right sign. So rev-vdW-DF2 missed our pass mark (0.2 eV and 25%, with differences under 50% off and 85% right in sign). Trends between faces are barely tested. No measured case had a halogen, a precursor or a large ligand, or was on Mo or a compound."], "members": [{"member": "Co(0001)", "note": "SiN(C(CH3)(NCH(CH3)2))(CH(CH3)2)* changes the cell's moment by -1.9 μB in rev-vdW-DF2, but by +0.8 in r²SCAN+rVV10, so their magnetic states may differ.", "rev-vdW-DF2": 0.22, "r²SCAN+rVV10": 0.07, "optB88-vdW": 0.3, "RPBE": -0.07}, {"member": "Cu(111)", "rev-vdW-DF2": 0.67, "r²SCAN+rVV10": 0.51, "optB88-vdW": 0.77, "RPBE": 0.54}], "agreement": {"margin": 0.05, "all methods but RPBE": {"on_each_member's_sign": {"agree": 2, "disagree": 0}, "on_each_pair's_order": {"agree": 1, "disagree": 0}}, "all methods": {"on_each_member's_sign": {"agree": 1, "disagree": 1}, "on_each_pair's_order": {"agree": 1, "disagree": 0}}, "r²SCAN+rVV10 against rev-vdW-DF2": {"on_each_member's_sign": {"agree": 2, "disagree": 0}, "on_each_pair's_order": {"agree": 1, "disagree": 0}, "mean_difference": -0.155, "mean_absolute_difference_as_percent_of_the_mean_size": 34.8, "mean_absolute_difference_in_changes_between_members_as_percent_of_their_mean_size": 2.2}, "optB88-vdW against rev-vdW-DF2": {"on_each_member's_sign": {"agree": 2, "disagree": 0}, "on_each_pair's_order": {"agree": 1, "disagree": 0}, "mean_difference": 0.09, "mean_absolute_difference_as_percent_of_the_mean_size": 20.2, "mean_absolute_difference_in_changes_between_members_as_percent_of_their_mean_size": 4.4}, "RPBE against rev-vdW-DF2": {"on_each_member's_sign": {"agree": 1, "disagree": 1}, "on_each_pair's_order": {"agree": 1, "disagree": 0}, "mean_difference": -0.21, "mean_absolute_difference_as_percent_of_the_mean_size": 47.2, "mean_absolute_difference_in_changes_between_members_as_percent_of_their_mean_size": 35.6}}}, {"quantity": "the barrier, as the rise from the reactants to the highest of them, the top and the products, in eV", "methods_and_checks": ["Plane-wave PAW DFT. rev-vdW-DF2 made the structures and vibrations, from starts that learned potentials proposed, and r²SCAN+rVV10, optB88-vdW and RPBE are single points on those structures. optB88-vdW is close kin to rev-vdW-DF2, so their agreement shows little, and RPBE has no dispersion, so it binds large fragments too weakly. A star marks what is adsorbed. Each fragment is alone in its cell on a clean face, where a film that grows is crowded and rough. Energies are electronic, with no zero-point energy unless they say so. Against 15 barriers of small molecules on Ru, Rh, Ir and NiAl, derived from measurements (three are those of functionals that match molecular beams, one of them RPBE), the mean absolute error was 0.41 eV (46% of the mean size) in rev-vdW-DF2, 0.50 (55%) in r²SCAN+rVV10, 0.35 (39%) in optB88-vdW and 0.16 (18%) in RPBE. On average rev-vdW-DF2 put the 7 from the gas 0.56 eV (77%) too low, the 5 splittings on the surface 0.29 eV (31%) too low and the 3 recombinations 0.28 eV (22%) too high. In rev-vdW-DF2, 29 differences between them of over 0.2 eV (0.87 on average) were 58% off, and 86% had the right sign. So rev-vdW-DF2 missed our pass mark (0.2 eV and 25%, with differences under 50% off and 85% right in sign). RPBE met it. Trends between faces are barely tested. No measured case had a halogen, a precursor or a large ligand, or was on Mo or a silicide."], "members": [{"member": "Co(0001)", "note": "SiN(C(CH3)(NCH(CH3)2))(CH(CH3)2)* changes the cell's moment by -1.9 μB in rev-vdW-DF2, but by +0.8 in r²SCAN+rVV10, so their magnetic states may differ. The top changes the cell's moment by -3.9 μB in rev-vdW-DF2, but by -0.8 in r²SCAN+rVV10, so their magnetic states may differ.", "r²SCAN+rVV10": 1.98, "optB88-vdW": 1.71, "RPBE": 2.01}, {"member": "Cu(111)", "rev-vdW-DF2": 1.23, "r²SCAN+rVV10": 1.21, "optB88-vdW": 1.27, "RPBE": 1.23}]}]}